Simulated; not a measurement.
{"property": "formation energy and charge levels of a defect in a 2D semiconductor or insulator", "host": "monolayer HfS₂ (1T)", "formula": "HfS2", "defect": "Sn on a site of Hf beside a vacancy on a site of S", "symbol": "Sn_Hf–v_S", "series": ["Atoms on a site of Hf, beside a vacancy on a site of S, in monolayer HfS₂, with what is put in changing", "Monolayers with Sn on the site of a cation beside a vacancy on the site of an anion, with the host changing"], "method": "Plane-wave PAW DFT in our DFT code, on a free-standing monolayer that repeats only in its plane, with no symmetry and no vibrations. r²SCAN+rVV10 made 62 rough relaxations in a cell of 36 sites at one k-point, from different sites, remade bonds, random moves and net spins, and from the lowest neutral shapes among 120 relaxations in a learned potential. The search had no starts from the learned potential PET-MAD. In 3,051 other cases its starts gave a neutral form over 0.1 eV (4% of a typical gap) below the other first starts' in 1.0%, and such a form of another defect in 2.4%. That test covered only neutral states. r²SCAN+rVV10 relaxed the lowest few at each charge in the main cell of 108 sites at Γ, and HSE06, which has no dispersion here, relaxed the lowest few of those, and each charge's shape at the next. r²SCAN+rVV10 also tried HSE06's lowest. rev-vdW-DF2 relaxed only r²SCAN+rVV10's lowest, or failing that HSE06's. Each of these three functionals has its own lattice, which is held. Forces were brought under 0.025 eV/Å. The charges from −2 to +2 were tried. The screened hybrid is a single point on HSE06's structure. It is r²SCAN with a share of exact exchange that follows the sheet's calculated screening, from 10% at short range to 100% at long range. Spin–orbit coupling is only in the values that name it, which are single points with any moment along the normal. Each listed charge's lowest state in the main cell was tested by our DFT code's search for lower electronic states. A charged cell is corrected to a lone defect by our own form of the dielectric-slab correction (after Komsa and others, Phys. Rev. X 4, 031044), with r²SCAN+rVV10's static polarisabilities and the far atoms' potentials. The large cell has 192 sites.", "lab_check_and_known_error": "This kind missed its lab check for levels, sites and ionisation energies, and passed it for the type of doping. The levels were measured by tunnelling in Mo and W dichalcogenides on substrates, while these sheets are free, and are themselves uncertain by 0.1 to 0.35 eV. With spin–orbit shifts added, HSE06's one-electron levels missed 21 measured depths by 0.30 eV on average (14% of the gap, against a mark of 10%), mostly by being shallower, and ordered 87% of clearly different pairs rightly. Its charge transition levels missed 12 by 0.29 eV (15%), the screened hybrid's by 0.27 (14%), and both ordered only 55% rightly. HSE06 had the measured type of doping in 24 of 26 cases, and the site, shape or spin in 10 of 14, some of them measured on thicker crystals, and two hosts' ionisation energies missed by 3% on average. Before doubtful measurements were set aside those were 25 of 29, 10 of 15 and, for three hosts, 6%. No formation energy was checked against a measurement. In r²SCAN+rVV10, and mostly in Mo and W dichalcogenides, a cell about twice as large moved formation energies and levels by 0.02 eV on average (under 1% of the mean energy or gap), though a shallow carrier's can move by 0.2. In that functional VASP repeated 49 formation energies to 0.02 eV on average (0.7% of their mean size), and 99 levels to under 0.01 eV (0.3% of the gap). In 59 cases from across this kind, a search with three times the starts found an HSE06 state that was over 0.1 eV lower (4% of a typical gap) at 10 of 195 charges, by up to 0.85 eV, though at none in a Mo or W dichalcogenide.", "definitions": "A defect counts as named while its guests stay near their sites and no other atom leaves its own by most of a bond. Other defects of the same atoms, such as swaps, weren't searched in full. Charge transition levels are thermodynamic, between the lowest shapes and spins found at each charge, and include the weakly screened energy of charging a sheet in vacuum. Of the band gaps, only the screened hybrid's and G₀W₀'s have that energy too, so a level just beyond another method's edge (a negative depth) can be inside a free sheet's gap. The screened hybrid's depths can be a few tenths of an eV too large, as its gap is mostly wider than G₀W₀'s and lacks spin–orbit coupling. A substrate or a dielectric would narrow the gap, and make donors and acceptors shallower. A carrier spreads over the cell if its mean weight on the outer half of the atoms is over 60% of that on all. A charge that is only such a carrier isn't counted, and a method that doesn't hold a charge has no value for its levels. A defect that is positive at mid-gap acts as a donor, and one that is negative as an acceptor, while a neutral one may still be a deep trap. There two charges are given where a level lies within 0.1 eV, and a neutral defect's spread carrier counts as given up. The screening length is 2π times the in-plane polarisability. One-electron levels are Kohn–Sham eigenvalues above that method's valence band, aligned by the far atoms with no charge correction. They're among the ten bands on either side of the last filled one, less those that spread over the cell. Without spin or spin–orbit coupling each holds two electrons. HSE06's solid reservoirs have r²SCAN+rVV10's cells, which are scaled to its own minimum unless they hold layers, chains or molecules. In a limit that is rich in one of the host's elements, the monolayer sets the other's, and no further compound is considered. A method in which the monolayer is unstable against its elements has no such limits. Heights count from the bent sheet, and nearest atoms are in Å from the defect's middle, with z along the normal. Moments are Hirshfeld's. A small v is a vacancy.", "notes": ["At the charge -1, r²SCAN+rVV10 didn't hold a further electron at the defect.", "At the charge -2, r²SCAN+rVV10 didn't hold a further electron at the defect."], "host_values": {"lattice_constants_Å": {"HSE06": [3.649], "r²SCAN+rVV10": [3.633], "rev-vdW-DF2": [3.629]}, "bonds_in_HSE06_Å": {"Hf–S": [2.55]}, "band_gap_eV": {"HSE06": 2.18, "screened hybrid": 3.05, "r²SCAN+rVV10": 1.63, "rev-vdW-DF2": 1.22, "r²SCAN+rVV10 with spin–orbit coupling": 1.56, "G₀W₀ from r²SCAN, on HSE06's structure": 3.04}, "valence_band_from_the_vacuum_eV": {"HSE06": -7.06, "screened hybrid": -7.5, "r²SCAN+rVV10": -6.71, "rev-vdW-DF2": -6.52, "r²SCAN+rVV10 with spin–orbit coupling": -6.64}, "static_screening_length_in_r²SCAN+rVV10_Å": 101.8, "carriers_trapped_by_the_perfect_sheet": {"about": "In the same cells and methods, the sheet with no defect was searched for a pair of holes or of electrons that traps itself, from joined atoms and broken bonds, and in HSE06 for a single carrier, from a few distortions. A positive depth means that they are lower trapped than in the band, and a negative one that the state is metastable. No barrier to trapping was calculated, and none of this was checked against a measurement.", "states": [{"carriers": "two holes", "structure_in_HSE06": "Of the host's atoms, these have drawn together: S–S from 3.65 to 2.09 Å. Of the host's atoms, these have drawn apart: Hf–S from 2.55 to 3.66 Å (×2). The sheet bends by 0.2 Å across the cell.", "transition": "(+2/0)", "above_the_valence_band_eV": {"HSE06": -0.27, "screened hybrid": 0.06, "r²SCAN+rVV10": -0.7}}]}, "formation_energy_eV_per_formula_unit": {"HSE06": -5.32, "r²SCAN+rVV10": -5.21, "rev-vdW-DF2": -4.72}}, "formation_energy_when_neutral_eV": {"caution": "Some of these results are doubtful; see the notes after them.", "from α-Sn, hcp Hf and α-S": {"HSE06": 6.25, "r²SCAN+rVV10": 6.31, "rev-vdW-DF2": 5.59, "r²SCAN+rVV10 in the large cell": 6.37}, "on the two limits": "They are lower bounds, since a guest's own compounds with the host's elements may form first, which can raise them by several eV.", "Hf-rich, with Sn from α-Sn": {"HSE06": 3.59, "r²SCAN+rVV10": 3.7, "rev-vdW-DF2": 3.23}, "S-rich, with Sn from α-Sn": {"HSE06": 0.93, "r²SCAN+rVV10": 1.1, "rev-vdW-DF2": 0.87}, "notes_on_the_results": {"caution": ["The defect overlaps its images, so this value depends on the cell's size. In r²SCAN+rVV10 it moves by +0.13 eV from Γ to the zone's boundary."]}}, "energy_to_part_it_into_its_two_neutral_defects_eV": {"HSE06": 2.22, "r²SCAN+rVV10": 1.93, "rev-vdW-DF2": 1.83}, "charge_with_the_Fermi_level_at_mid_gap": {"HSE06": "0", "screened hybrid": "0", "r²SCAN+rVV10": "0", "rev-vdW-DF2": "0"}, "charges_stable_within_the_gap": {"HSE06": [2, 0], "screened hybrid": [2, 0]}, "charge_transition_levels": [{"transition": "(+2/+1)", "from_the_vacuum_eV": {"HSE06": -6.15, "screened hybrid": -6.22, "r²SCAN+rVV10": -6.23, "rev-vdW-DF2": -6.39, "r²SCAN+rVV10 with spin–orbit coupling": -6.23, "r²SCAN+rVV10 in the large cell": -6.22}, "above_the_valence_band_eV": {"HSE06": 0.91, "screened hybrid": 1.28, "r²SCAN+rVV10": 0.47, "rev-vdW-DF2": 0.13, "r²SCAN+rVV10 with spin–orbit coupling": 0.41, "r²SCAN+rVV10 in the large cell": 0.49}, "below_the_conduction_band_eV": {"HSE06": 1.27, "screened hybrid": 1.78, "r²SCAN+rVV10": 1.15, "rev-vdW-DF2": 1.09, "r²SCAN+rVV10 with spin–orbit coupling": 1.15, "r²SCAN+rVV10 in the large cell": 1.14}, "notes_on_the_results": {"caution": ["In HSE06 the charge +1 is never the lowest (negative U)."]}}, {"transition": "(+1/0)", "from_the_vacuum_eV": {"HSE06": -6.25, "screened hybrid": -6.28, "r²SCAN+rVV10": -6.25, "rev-vdW-DF2": -6.42, "r²SCAN+rVV10 with spin–orbit coupling": -6.24, "r²SCAN+rVV10 in the large cell": -6.24}, "above_the_valence_band_eV": {"HSE06": 0.81, "screened hybrid": 1.22, "r²SCAN+rVV10": 0.46, "rev-vdW-DF2": 0.1, "r²SCAN+rVV10 with spin–orbit coupling": 0.4, "r²SCAN+rVV10 in the large cell": 0.47}, "below_the_conduction_band_eV": {"HSE06": 1.37, "screened hybrid": 1.84, "r²SCAN+rVV10": 1.16, "rev-vdW-DF2": 1.12, "r²SCAN+rVV10 with spin–orbit coupling": 1.16, "r²SCAN+rVV10 in the large cell": 1.16}, "notes_on_the_results": {"caution": ["In HSE06 the charge +1 is never the lowest (negative U)."]}}, {"transition": "(+2/0)", "from_the_vacuum_eV": {"HSE06": -6.2, "screened hybrid": -6.25, "r²SCAN+rVV10": -6.24, "rev-vdW-DF2": -6.4, "r²SCAN+rVV10 with spin–orbit coupling": -6.24, "r²SCAN+rVV10 in the large cell": -6.23}, "above_the_valence_band_eV": {"HSE06": 0.86, "screened hybrid": 1.25, "r²SCAN+rVV10": 0.47, "rev-vdW-DF2": 0.12, "r²SCAN+rVV10 with spin–orbit coupling": 0.4, "r²SCAN+rVV10 in the large cell": 0.48}, "below_the_conduction_band_eV": {"HSE06": 1.32, "screened hybrid": 1.81, "r²SCAN+rVV10": 1.16, "rev-vdW-DF2": 1.11, "r²SCAN+rVV10 with spin–orbit coupling": 1.16, "r²SCAN+rVV10 in the large cell": 1.15}}], "agreement_of_the_methods": "HSE06, r²SCAN+rVV10 and rev-vdW-DF2 agree on the sign of the formation energy from the elements, and span 0.72 eV, or 11% of the largest. HSE06, screened hybrid, r²SCAN+rVV10 and rev-vdW-DF2 agree on its charge at mid-gap. From the vacuum, the 4 functionals' (+2/+1) levels span 0.24 eV, or 11% of HSE06's gap. From the vacuum, the 4 functionals' (+1/0) levels span 0.17 eV, or 8% of HSE06's gap. From the vacuum, the 4 functionals' (+2/0) levels span 0.20 eV, or 9% of HSE06's gap.", "states": [{"charge": 2, "method": "HSE06", "net_spin_μB": 0, "structure": "One Sn lies 0.29 Å along the normal and 0.29 Å sideways from a site of Hf, with 5 S at 2.41, 2.50 (×2) and 2.52 (×2) Å and 4 Hf at 3.48 (×2) and 3.74 (×2) Å. A site of S is empty, and around it Hf–Hf is 4.21 Å, against 3.65 Å in the perfect sheet. The two sites are 2.55 Å apart. The sheet bends by 0.2 Å across the cell.", "Bader_charges_e": ["Sn +1.66"], "one_electron_levels_in_the_gap_eV": {"HSE06": ["1.86: empty, 45% on S, 41% on Hf, 14% on Sn"], "r²SCAN+rVV10 with spin–orbit coupling": ["1.23 (×2): empty"]}, "charge_correction_eV": 1.87, "nearest_atoms": ["Sn 0.00 -1.20 -0.42", "S -1.75 -1.90 1.26", "S 1.74 -1.90 1.27", "S 0.00 -3.25 -1.69", "S 1.78 0.16 -1.53", "S -1.77 0.16 -1.55", "Hf 2.11 2.40 -0.40", "Hf -2.10 2.40 -0.42", "Hf -1.86 -4.12 -0.06", "Hf 1.86 -4.12 -0.04", "S -1.83 4.24 1.24", "S 1.83 4.24 1.25", "S 3.57 1.26 1.26", "S -3.57 1.25 1.24", "S 0.01 3.23 -1.52", "Hf 3.71 -0.92 -0.09", "Hf -3.71 -0.92 -0.12"]}, {"charge": 1, "method": "HSE06", "net_spin_μB": 1, "structure": "One Sn lies 0.07 Å along the normal and 0.12 Å sideways from a site of Hf, with 5 S at 2.48, 2.60 (×2) and 2.65 (×2) Å and 4 Hf at 3.56 (×2) and 3.70 (×2) Å. A site of S is empty, and around it Hf–Hf is 4.25 Å, against 3.65 Å in the perfect sheet. The two sites are 2.55 Å apart. The sheet bends by 0.2 Å across the cell.", "largest_moments_μB": ["Sn 0.28", "S 0.10", "S 0.10", "S 0.08", "S 0.07", "Hf 0.06", "Hf 0.06"], "Bader_charges_e": ["Sn +1.37"], "one_electron_levels_in_the_gap_eV": {"HSE06": ["0.90: up, filled, 53% on S, 25% on Sn, 22% on Hf", "1.64: down, empty, 47% on S, 31% on Hf, 21% on Sn"], "r²SCAN+rVV10 with spin–orbit coupling": ["0.59: filled", "1.02: empty"]}, "charge_correction_eV": 0.48, "nearest_atoms": ["Sn 0.00 -1.12 -0.19", "S 0.00 -3.20 -1.53", "S 1.89 -2.01 1.36", "S -1.89 -2.01 1.35", "S 1.90 0.06 -1.60", "S -1.90 0.06 -1.61", "Hf 2.13 2.27 -0.47", "Hf -2.13 2.27 -0.49", "S -1.83 4.13 1.20", "S 1.83 4.14 1.21", "Hf 1.85 -4.15 0.00", "Hf -1.85 -4.15 0.00", "S -3.58 1.18 1.22", "S 3.58 1.18 1.23", "S 0.00 3.11 -1.56", "Hf -3.69 -1.00 -0.14", "Hf 3.69 -1.00 -0.13"]}, {"charge": 0, "method": "HSE06", "net_spin_μB": 0, "structure": "One Sn lies 0.35 Å along the normal and 0.14 Å sideways from a site of Hf, with 5 S at 2.59, 2.68 (×2) and 2.92 (×2) Å and 4 Hf at 3.71 Å. A site of S is empty, and around it Hf–Hf is 4.22 Å, against 3.65 Å in the perfect sheet. The two sites are 2.55 Å apart. The sheet bends by 0.2 Å across the cell.", "Bader_charges_e": ["Sn +1.06"], "one_electron_levels_in_the_gap_eV": {"HSE06": ["0.32: filled, 58% on S, 25% on Sn, 17% on Hf"], "r²SCAN+rVV10 with spin–orbit coupling": ["0.14 (×2): filled"]}, "nearest_atoms": ["Sn 0.00 -0.98 0.26", "S 0.00 -3.07 -1.27", "S -2.06 -2.16 1.50", "S 2.06 -2.16 1.49", "S -2.02 -0.10 -1.66", "S 2.02 -0.10 -1.66", "Hf -2.11 2.06 -0.52", "Hf 2.11 2.06 -0.52", "S -1.83 3.97 1.18", "S 1.83 3.97 1.18", "Hf 1.83 -4.20 0.08", "Hf -1.83 -4.20 0.08", "S 3.59 1.05 1.23", "S -3.59 1.05 1.23", "S 0.00 2.96 -1.59", "Hf 3.68 -1.13 -0.14", "Hf -3.68 -1.13 -0.14"]}], "lowest_neutral_shapes_of_the_search": [{"method": "r²SCAN+rVV10, roughly, in the small cell", "above_the_lowest_eV": 0.0, "net_spin_μB": 0, "structure": "One Sn lies 0.40 Å along the normal and 0.18 Å sideways from a site of Hf, with 5 S at 2.63, 2.67 (×2), 2.88 and 2.90 Å and 6 Hf at 3.66, 3.69 (×2), 3.70 and 3.75 (×2) Å. A site of S is empty, and around it Hf–Hf is 4.09 Å, against 3.63 Å in the perfect sheet. The two sites are 2.55 Å apart."}, {"method": "r²SCAN+rVV10, roughly, in the small cell", "above_the_lowest_eV": 0.17, "net_spin_μB": 0, "structure": "One Sn lies 0.77 Å along the normal and 0.54 Å sideways from a site of Hf, with 4 S at 2.60 (×2), 2.82 and 2.87 Å and 4 Hf at 3.49 (×2) and 3.71 (×2) Å. From it, that site's other neighbours are 1 S at 3.45 Å. A site of S is empty, and around it Hf–Hf is 4.06 Å, against 3.63 Å in the perfect sheet. The two sites are 2.55 Å apart."}], "run_times": ["r²SCAN+rVV10 single point in our DFT code (36 atoms): 14 s on 4 vCPUs (AMD EPYC).", "r²SCAN+rVV10 rough relaxations of the search, up to eight in turn, in our DFT code, 13 runs (35 atoms): 47 to 777 s each on 4 vCPUs (AMD EPYC 9755).", "relaxations with a learned potential, and not DFT (35 atoms): 9 s on one shared H100.", "r²SCAN+rVV10 single point in our DFT code, 5 runs (107 to 108 atoms): 43 to 196 s each on 16 vCPUs (AMD EPYC, AMD EPYC 9755).", "r²SCAN+rVV10 relaxation in our DFT code, 7 runs (107 atoms): 158 to 324 s each on 16 vCPUs (AMD EPYC 9755).", "HSE06 single point in our DFT code (108 atoms): 17 s on one H200.", "HSE06 relaxation in our DFT code, 7 runs (107 atoms): 14 to 22 s each on one H100.", "HSE06 search for a lower electronic state in our DFT code, 3 runs (107 atoms): 40 to 43 s each on one H100.", "r²SCAN+rVV10 search for a lower electronic state in our DFT code, 3 runs (107 atoms): 405 to 506 s each on 16 vCPUs (AMD EPYC 9755).", "screened hybrid single point in our DFT code (108 atoms): 38 s on one H200.", "screened hybrid single point with a search for a lower electronic state in our DFT code, 3 runs (107 atoms): 43 to 108 s each on one H100.", "rev-vdW-DF2 single point in our DFT code (108 atoms): 30 s on 16 vCPUs (AMD EPYC).", "rev-vdW-DF2 relaxation with a search for a lower electronic state in our DFT code, 3 runs (107 atoms): 145 to 513 s each on 16 vCPUs (AMD EPYC 9755).", "r²SCAN+rVV10 spin–orbit single point in our DFT code (108 atoms): 22 s on one H100.", "r²SCAN+rVV10 spin–orbit single point with a search for a lower electronic state in our DFT code, 3 runs (107 atoms): 19 to 46 s each on one H100.", "r²SCAN+rVV10 single point in our DFT code (192 atoms): 13 s on one H200.", "r²SCAN+rVV10 relaxation in our DFT code, 3 runs (191 atoms): 16 to 29 s each on one H100."]}